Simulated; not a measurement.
{"formula": "K2Cu2USe4", "space_group": "C2/m", "property": "electric field gradients and quadrupole couplings", "method": {"name": "r²SCAN+rVV10", "program": "dft", "known_error": "In our tests on 74 crystals, none a known magnet or with a U, 83 quadrupole couplings lay typically 10% from the measured ones, but small ones can be far off, and in four salts with nearly degenerate d orbitals Fe's Mössbauer splittings were mostly 1.6 to 3 times too large."}, "notes": ["The gradients are for atoms at rest. Vzz is the tensor's principal value of largest size. A coupling is the size of eQVzz/h, for the isotope's tabulated quadrupole moment Q (Stone, IAEA, INDC(NDS)-0833, 2021). A site's number counts its element's sites in the structure's order.", "Spin–orbit coupling is left out, which can move the gradients at and beside U. In our tests it moved some heavy elements' by next to nothing, and Bi's in Bi₂Se₃ by over half.", "The gradients are those of the magnetic state, whose order, uneven filling of the orbitals or slight distortion can give a site a gradient or an asymmetry that the structure's symmetry forbids. Where it makes a site's atoms differ, the largest is given. An NQR line leaves out the hyperfine field of that order, which would split it.", "The remaining notes are on the crystal's structure and ground state.", "A partly filled 5f shell has several states in r²SCAN, and a calculation can end in one that is up to 0.1 eV per atom above the lowest, with another gap and another ranking of the magnetic orders.", "The ground state's moments on uranium are the spins alone, without the orbital moments that spin–orbit coupling brings. The real moments on uranium, and their order, may be quite different, or they may vanish.", "r²SCAN puts the filled 5f levels of uranium too high and the empty ones too low, so the real gap may be much wider than r²SCAN's.", "r²SCAN+rVV10 can choose the wrong magnetic order, or give one to a crystal that really has none."], "caution": "Some of these results are doubtful; see the notes after them.", "values": {"sites": {"K": {"Vzz_1e21_V_per_m2": -0.85, "asymmetry": 0.19, "isotope": "39K", "quadrupole_coupling_size_MHz": 1.24, "highest_NQR_line_MHz": 0.623}, "Cu": {"Vzz_1e21_V_per_m2": 1.27, "asymmetry": 0.88, "Vzz_axis": "at 28° to its shortest bond (to Se)", "isotope": "63Cu", "quadrupole_coupling_size_MHz": 6.78, "highest_NQR_line_MHz": 3.8}, "U": {"Vzz_1e21_V_per_m2": null}, "Se1": {"Vzz_1e21_V_per_m2": -10.2, "asymmetry": 0.39}, "Se2": {"Vzz_1e21_V_per_m2": 10.5, "asymmetry": 0.03}}}, "structure": {"cell": {"a": 14.761, "b": 4.08, "c": 7.798, "beta": 109.92}, "sites": [["K", "4i", 0.1349, 0, 0.5624], ["Cu", "4i", 0.3172, 0, 0.0112], ["U", "2a", 0, 0, 0], ["Se", "4i", 0.2014, 0, 0.1818], ["Se", "4i", 0.4786, 0, 0.2403]], "relaxed_in": "r²SCAN+rVV10", "starting_structure": "a calculated one from the Alexandria database"}, "ground_state": {"method": "r²SCAN+rVV10", "program": "dft", "energy_above_hull_meV_per_atom": 0, "magnetic_order": "antiferromagnetic"}, "notes_on_the_results": {"notes": ["In 10²¹ V/m², Vzz comes out as +14.6 (asymmetry 0.09) at U. That isn't given as a value, since the f shell may be partly filled, and this calculation can't be relied on for which of its orbitals are filled.", "By Löwdin's projections, Cu's d orbitals hold 9.80 electrons, and dxy + dx²−y² − (dxz + dyz)/2 − dz² is +0.03, with z along the axis of Vzz. These counts move charge from anions to cations, so they compare only between sites with like neighbours, and to about 0.03 electron. A positive imbalance makes Vzz more positive, but uneven p orbitals, which aren't counted, often outweigh it.", "Where the asymmetry is near 1, Vzz's sign and axis say little.", "The remaining notes are on the crystal's structure and ground state.", "The ground state's band edges weren't searched for again with spin–orbit coupling, so its gap with that may be too wide."]}, "run_times": {"this_property": ["r²SCAN+rVV10 single point with electric field gradients (18 atoms, 100 k-points, spin-polarised): 3.4 min on 16 vCPUs (Intel Xeon).", "r²SCAN+rVV10 single point (18 atoms, 100 k-points, spin-polarised): 2.1 min on 16 vCPUs (Intel Xeon).", "Together these used 87 vCPU-minutes."]}}